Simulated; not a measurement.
{"material": "amorphous Sb₃₄In₁₄S₅₂", "family": "infrared chalcogenide glasses", "design": {"base": "S", "second": "In", "second_percent": 14, "third": "Sb", "third_percent": 34, "fourth": null, "fourth_percent": 0}, "nominal_atomic_percent": {"In": 14.0, "S": 52.0, "Sb": 34.0}, "method": "One cell of this glass, which learned potentials quenched from the melt and DFT then relaxed. One cell's values scatter about the glass's. The melts were cooled under a load, which was chosen to bring six trial glasses near their measured densities. So fast a quench leaves more disorder than a real glass has, and the composition may really crystallise or unmix. VASP then calculated the cells in r²SCAN+rVV10 at one k-point, without spin. A cell counts as relaxed if no force is over 0.15 eV/Å. A learned potential proposes how the ions follow a strain or a field, and directions in which it slides are pinned. That can leave one cell's modulus a fifth too high. The moduli are Voigt's averages, an upper bound. Neighbours are counted within 0.4 Å of the sum of their covalent radii but not across four-membered rings, and their means are over the atoms. The mean bond length averages each kind of bond's median. The formation energy is from the elements' crystals and molecules, whose runs had their own cutoff and k-meshes, with no correction. The electrons' responses are plain r²SCAN's. The spectrum is of independent electrons on a finer mesh, with the empty bands raised by HSE06's shift. Tauc's line is fitted where α is 100,000 to 400,000 per cm. The index is at 1550 nm, from that spectrum alone. The index leaves out the defects' absorption, below the Tauc gap or under 0.25 eV in r²SCAN. A nearly gapless cell's index can be a fifth from the others'.", "check_against_measurements": {"summary": "Against measurements on chalcogenide films and glasses, this method's mean error, and its root-mean-square error in a change, were: density 3% low and 4% (32 cases, and 1 with no value); Young's modulus 14% low and 20% (32 cases); index 7% high and 11% (18 cases); dielectric constant κ 4% high and 24% (8 cases, and 2 with no value); Tauc gap 22% low and 29% (27 cases). Over amorphous materials of all sorts, they were 1% high and 2% for 50 bond lengths, and 1% high and 13% for 53 coordination numbers. Between like materials the Tauc gap did no better than predicting no change. There were too few cases to judge dielectric constant κ. No formation energy or thermal conductivity was compared.", "properties": {"density": {"bar": "met", "least_change_taken_as_resolved": "10%"}, "Young's modulus": {"bar": "missed, with an error in a change of 20%, against a bar of 13% and 44% for predicting no change", "least_change_taken_as_resolved": "22%"}, "refractive index": {"bar": "missed, with an error in a change of 11%, against a bar of 3.5% and 22% for predicting no change", "least_change_taken_as_resolved": "13%"}, "mean bond length": {"bar": "missed, with an error in a change of 2.7% among films, against a bar of 2% and 22% for predicting no change", "least_change_taken_as_resolved": "4%"}, "mean coordination number": {"bar": "missed, with an error in a change of 13% (15% among films), against a bar of 10% and 69% for predicting no change", "least_change_taken_as_resolved": "17%"}}, "failed": {"Tauc gap, between like materials": "an error in a change of 29%, against a bar of 9% and 24% for predicting no change"}}, "atoms_in_the_cell": {"In": 14, "S": 52, "Sb": 34}, "density_g_per_cm3": 4.667, "youngs_modulus_gpa": 31.076, "mean_coordination": 3.12, "mean_bond_length_angstrom": 2.62, "formation_energy_ev_per_atom": -0.292, "static_dielectric_constant": 26.228, "refractive_index": 3.462, "tauc_gap_ev": 1.061, "bulk_modulus_gpa": 24.877, "shear_modulus_gpa": 12.028, "electronic_dielectric_constant": 10.791, "hse06_gap_between_levels_at_gamma_ev": 0.851, "failures": [], "structure_from_the_learned_potential": {"cubic_cell_side_angstrom": 13.586, "positions_angstrom": {"In": [[9.319, 9.773, 1.209], [0.134, 6.126, 6.857], [11.318, 9.001, 6.537], [0.213, 8.965, 9.44], [2.666, 3.489, 10.0], [1.414, 9.725, 6.149], [12.936, 7.898, 13.437], [6.7, 7.631, 12.988], [6.805, 4.858, 10.621], [3.392, 8.571, 2.089], [12.845, 10.514, 3.289], [4.948, 0.288, 9.149], [11.703, 6.278, 3.242], [9.49, 7.315, 9.788]], "S": [[7.827, 9.983, 12.749], [3.881, 3.594, 7.447], [11.894, 4.757, 5.764], [4.983, 6.477, 2.786], [11.7, 12.353, 1.967], [5.241, 11.814, 10.459], [5.342, 0.229, 6.733], [11.603, 0.631, 9.425], [1.44, 6.982, 1.308], [1.703, 5.899, 4.75], [0.669, 11.907, 4.978], [9.22, 9.305, 8.074], [8.654, 13.244, 11.869], [7.724, 12.681, 3.781], [3.32, 8.897, 4.64], [11.874, 7.305, 8.465], [0.715, 2.386, 5.175], [4.258, 8.31, 13.169], [2.602, 0.978, 9.868], [9.824, 7.616, 4.919], [4.224, 5.415, 10.394], [0.578, 7.274, 11.247], [1.081, 3.745, 11.997], [2.034, 10.535, 10.298], [6.88, 5.253, 8.002], [6.53, 2.09, 1.733], [6.47, 3.418, 4.754], [5.559, 10.072, 2.388], [8.273, 7.451, 1.407], [3.338, 11.184, 7.189], [10.792, 10.858, 10.456], [6.237, 7.994, 6.364], [6.421, 2.196, 10.127], [12.212, 5.411, 0.046], [6.645, 4.99, 13.193], [3.785, 2.64, 12.839], [0.715, 4.479, 8.708], [9.296, 2.916, 7.382], [1.126, 0.038, 0.299], [1.787, 7.818, 7.793], [13.399, 10.349, 12.505], [12.99, 10.641, 7.778], [10.721, 11.018, 5.005], [10.472, 7.878, 12.057], [11.588, 8.856, 1.78], [8.313, 13.207, 8.451], [1.674, 10.503, 1.964], [11.878, 1.903, 0.275], [6.998, 7.476, 10.474], [9.45, 4.797, 10.562], [4.167, 13.246, 1.215], [13.203, 8.43, 4.851]], "Sb": [[9.853, 5.687, 13.031], [4.476, 4.456, 0.794], [1.283, 0.091, 7.873], [5.567, 1.065, 13.315], [11.344, 11.766, 12.768], [9.685, 5.518, 6.581], [12.991, 5.08, 10.839], [13.025, 0.551, 12.196], [10.291, 2.648, 3.279], [8.262, 11.236, 10.47], [2.756, 6.235, 12.884], [12.781, 2.082, 7.347], [6.568, 2.836, 7.328], [8.524, 10.347, 4.183], [9.054, 1.388, 9.99], [4.502, 5.975, 7.925], [3.067, 1.149, 5.825], [7.098, 7.522, 3.922], [8.983, 1.181, 5.441], [0.824, 4.046, 3.364], [4.094, 9.951, 9.209], [2.038, 11.449, 13.291], [4.64, 10.97, 4.874], [10.856, 12.296, 8.11], [4.211, 5.079, 4.8], [11.636, 0.16, 5.566], [3.468, 2.86, 3.131], [2.615, 12.779, 3.702], [5.752, 11.453, 0.371], [7.177, 10.131, 6.858], [8.305, 4.917, 4.139], [8.89, 1.916, 0.894], [8.321, 12.606, 1.39], [12.622, 0.927, 2.559]]}}, "structure_relaxed_by_dft": {"cubic_cell_side_angstrom": 13.818, "positions_angstrom": {"In": [[9.581, 9.899, 1.057], [0.102, 6.377, 6.868], [11.459, 9.139, 6.662], [0.047, 9.133, 9.661], [2.774, 3.565, 10.061], [1.401, 9.93, 6.286], [13.148, 7.85, 13.718], [6.811, 7.772, 13.231], [7.026, 4.867, 10.905], [3.434, 8.736, 2.211], [13.045, 10.678, 3.336], [5.352, 0.245, 9.01], [12.025, 6.336, 3.319], [9.716, 7.416, 10.04]], "S": [[7.823, 10.213, 12.964], [4.022, 3.861, 7.588], [12.111, 4.886, 5.905], [5.066, 6.69, 2.891], [11.961, 12.593, 2.0], [5.209, 12.059, 10.52], [5.187, 0.548, 6.546], [11.64, 0.333, 9.599], [1.511, 7.096, 1.32], [1.739, 5.942, 4.767], [0.59, 12.046, 5.086], [9.324, 9.313, 8.178], [8.737, 13.345, 12.107], [7.977, 12.829, 3.886], [3.359, 9.156, 4.796], [12.02, 7.452, 8.684], [0.443, 2.453, 5.1], [4.327, 8.387, 13.476], [2.934, 1.053, 9.903], [10.04, 7.801, 4.89], [4.413, 5.414, 10.702], [0.575, 7.371, 11.434], [1.119, 3.729, 11.996], [1.842, 10.862, 10.415], [7.1, 5.381, 8.252], [6.823, 2.267, 1.814], [6.625, 3.629, 4.945], [5.56, 10.285, 2.501], [8.41, 7.656, 1.398], [3.291, 11.517, 7.315], [10.847, 10.841, 10.73], [6.402, 8.088, 6.364], [6.503, 2.279, 10.593], [12.449, 5.372, 0.033], [6.735, 5.129, 13.526], [3.848, 2.699, 13.25], [0.907, 4.753, 8.742], [9.437, 3.095, 7.256], [1.301, 13.575, 13.795], [1.689, 8.072, 7.97], [13.519, 10.302, 12.74], [13.024, 10.876, 7.943], [10.963, 11.213, 5.116], [10.646, 7.957, 12.382], [11.82, 8.928, 1.886], [8.025, 13.63, 8.61], [1.641, 10.618, 2.017], [12.14, 1.71, 13.65], [7.206, 7.509, 10.733], [9.687, 4.882, 10.811], [4.357, 13.614, 1.571], [13.402, 8.525, 5.05]], "Sb": [[10.113, 5.714, 13.257], [4.603, 4.576, 0.856], [1.317, 0.317, 8.153], [5.64, 1.148, 13.766], [11.498, 11.774, 12.954], [9.853, 5.716, 6.49], [13.357, 5.147, 10.813], [13.332, 0.178, 12.145], [10.705, 2.677, 3.085], [8.379, 11.299, 10.723], [2.849, 6.365, 13.146], [12.755, 2.093, 8.141], [6.794, 3.018, 7.37], [8.813, 10.483, 4.204], [8.86, 1.321, 10.312], [4.712, 6.11, 8.313], [2.79, 1.296, 5.8], [7.277, 7.667, 3.955], [9.405, 1.345, 5.401], [1.043, 3.998, 3.352], [3.957, 10.272, 9.373], [1.955, 11.257, 13.441], [4.602, 11.29, 5.011], [10.949, 12.438, 7.932], [4.232, 5.401, 4.99], [12.066, 0.341, 5.925], [3.807, 2.968, 3.519], [2.464, 13.012, 3.795], [5.712, 11.769, 0.559], [7.392, 10.197, 6.886], [8.451, 5.014, 4.036], [9.069, 1.736, 0.913], [8.425, 12.691, 1.492], [12.949, 0.989, 2.107]]}}, "run_times": ["melt and quench on a learned NEP in LAMMPS, and an anneal on PET-MAD-S 1.6, 6 runs (100 atoms): 1,107 to 1,873 s each on 4 vCPUs (AMD EPYC).", "r²SCAN+rVV10 relaxation in VASP, 6 runs (100 atoms): 739 to 1,896 s each on 16 vCPUs (AMD EPYC).", "r²SCAN response to a field in VASP, 4 runs (100 atoms): 1,490 to 3,519 s each on 16 vCPUs (AMD EPYC, Intel Xeon).", "r²SCAN+rVV10 force constants in VASP, 4 runs (100 atoms): 483 to 1,017 s each on 16 vCPUs (AMD EPYC).", "r²SCAN+rVV10 elastic constants in VASP, 6 runs (100 atoms): 685 to 1,994 s each on 16 vCPUs (AMD EPYC).", "HSE06 levels in VASP, 4 runs (100 atoms): 157 to 176 s each on 16 vCPUs (AMD EPYC).", "r²SCAN optical spectrum in VASP, 4 runs (100 atoms): 384 to 606 s each on 16 vCPUs (AMD EPYC)."]}